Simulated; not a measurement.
{"formula": "Ra2FePaO6", "space_group": "Fm-3m", "property": "Bader charges", "method": {"name": "r²SCAN+U (U = 2.5 eV on Fe), with Bader's analysis of the density", "program": "our DFT code", "known_error": "In our tests on over 100 crystals, our DFT code's and VASP's mean charges of an element differed by 0.01 e in the median, and by about 0.3 e at most, in perchlorates, where our DFT code's match a calculation with all the electrons."}, "notes": ["A Bader charge is not an oxidation state: in a salt it's usually smaller, and in an alloy it also counts how the atoms share the space.", "Our own script averages the atoms' charges, and gives any maximum of the density on a bond between two like atoms of a non-metal or metalloid to those atoms.", "The values leave out spin–orbit coupling.", "The remaining notes are on the crystal's structure and ground state.", "Nearly all the compounds of Ra from which the hull is built are copies of like elements' compounds, so a missing competing phase is likelier than usual.", "Few compounds of Pa have been made, so a missing competing phase is likelier than usual.", "In our tests on oxides, the gap in r²SCAN with a U missed measured ones by 0.5 eV on average, and was about as often too wide as too narrow.", "With spin–orbit coupling a gap in r²SCAN+U is usually too narrow, so it needn't be nearer the real one than the gap without.", "r²SCAN+U can choose the wrong magnetic order, or give one to a crystal that really has none."], "caution": "The crystal's structure or ground state is in some doubt; see the notes after the results.", "structure": {"cell": {"a": 8.515}, "sites": [["Ra", "8c", 0.25, 0.25, 0.25], ["Fe", "4a", 0, 0, 0], ["Pa", "4b", 0.5, 0.5, 0.5], ["O", "24e", 0.2437, 0, 0]], "relaxed_in": "r²SCAN+U (U = 2.5 eV on Fe)", "starting_structure": "a guess, made by putting other elements into another crystal's structure, with its cell estimated from like compounds, by learned potentials and a fit to DFT's volumes"}, "values": {"mean_charges_e": {"Ra": 1.62, "Fe": 1.92, "Pa": 2.84, "O": -1.33}, "mean_basin_volumes_Å3": {"Ra": 25.0, "Fe": 7.9, "Pa": 15.0, "O": 13.6}}, "ground_state": {"method": "r²SCAN+U", "program": "our DFT code", "energy_above_hull_meV_per_atom": 0, "magnetic_order": "antiferromagnetic"}, "notes_on_the_results": {"notes": ["The remaining notes are on the crystal's structure and ground state.", "In rougher runs, whose k-points may differ, another magnetic order lies only 1.9 meV per Fe above the one that is given, and has a gap in r²SCAN+U that is about 0.3 eV narrower."]}, "run_times": {"this_property": ["Our DFT code, r²SCAN+U single point with Bader charges (20 atoms, 108 k-points, spin-polarised): 28 s on 16 vCPUs (Intel Xeon)."]}}